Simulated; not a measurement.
{"molecule": "CF3", "what": "The cross section and rate for the ionisation of trifluoromethyl radical by electrons, with its polarisability, in the gas", "formula": "CF3", "about": "Each species is calculated as one molecule in vacuum, in its lowest form found. Molecules are chosen to fill series, and some have never been made.", "series": ["The ions of perfluorinated radicals, in the gas", "The ions of MF3, in the gas", "The ions of CF2X, in the gas", "The ions of CX3, in the gas", "The ions of CH₃₋ₙFₙ, in the gas", "The ions of CFₙ, in the gas", "The ions of CF₃₋ₙClₙ, in the gas", "The ions of CF₃₋ₙBrₙ, in the gas", "The ions of CF₃₋ₙIₙ, in the gas"], "method": {"structure": "The lowest form found of the neutral, a doublet, from starts that the learned potential OrbMol-v2 proposed. It was relaxed in ωB97X-D3(BJ), in PySCF.", "cross_section": "The binary-encounter-Bethe (BEB) model of Kim and Rudd (Phys. Rev. A 50, 3954), a formula with no fitted constant, on the binding and kinetic energies of Hartree–Fock orbitals from PySCF 2.15.1. Those are in def2-TZVP. The level with the largest share (100%) of the orbital that ωB97X-D3(BJ)'s ion lacks is moved to ωB97M-V's vertical ionisation energy, as is any that lies above that, and the others keep Hartree–Fock's energies, which are often too deep. The rates depend strongly on those levels, so they're rougher than the peak. It's the total over all the ions that a collision gives, but leaves out excitation followed by autoionisation. Orbitals of like energies are listed together.", "on_G₀W₀'s_levels": "The same sum, on ωB97X-D3(BJ)'s orbitals in that basis, with their binding energies from PySCF's G₀W₀ (density-fitted, by analytic continuation), and with no level moved. Each estimates a band of the photoelectron spectrum, without spin–orbit coupling, though beyond about 20 eV a real band often breaks up into satellites. Levels that DFT puts deeper than 40 eV only keep DFT's energies, and are marked so. A level's make-up is Löwdin's, in the free atoms' orbitals. Each spin has levels of its own, which only roughly stand for the ion's multiplets.", "dipole_and_polarisability": "ωB97M-V without its VV10 term, in PySCF, with all electrons in x2c-TZVPPall and diffuse functions. The polarisability is the electronic part alone, from the dipole in small static fields."}, "checks_against_measurements": ["On 13 measured peak cross sections of main-group molecules (etchants, CO2 and halides of Si, Ga, Ge and Sn), BEB on Hartree–Fock's levels is off by a mean of 1.54 Å² (20.6%), and it misses the limits that were set beforehand (20% in values, 50% in their differences, and 85% of those with the right sign). Its mean signed error is -9.8%, and its largest is 3.71 Å². Its differences between related molecules are 38% off, and 10 of the 11 that are clearly not zero have the right sign. On those 13, BEB on G₀W₀'s levels is off by 22.7%, and misses the limits too. On 7 more (alcohols, oxides of nitrogen and C2H2), which are too few to judge, the two are off by 12.5% and 20.6%, or 16.1% and 19.5% with a rough value for SiMe4.", "The rates, and the cross sections away from the peak, aren't checked.", "On 240 measured photoelectron bands up to 20 eV, of 50 small closed-shell molecules with no metal (matched in order), G₀W₀ is off by a mean of 0.24 eV (1.6%) and at most 1.0 eV, which passes the limit of 3% that was set beforehand. On 58 measured first bands of closed shells, many with heavy atoms, G₀W₀ is off by a mean of 0.15 eV (1.3%) and at most 0.5 eV, which passes the limit of 3% that was set beforehand. Radicals' aren't checked.", "On 16 measured polarisabilities (of hydrides, halides, three metallocenes and OsO4), ωB97M-V is off by a mean of 0.31 Å³ (3.6%), which passes the limit of 6% that was set beforehand, as do its trends. It had no case like this one, so this counts as unchecked."], "vertical_ionisation_energy_eV": {"ωB97M-V": 10.96, "PBE0-D3(BJ)": 11.2, "r²SCAN-D4": 11.08, "B2GP-PLYP-D3(BJ)": 11.18, "CCSD(T)": 11.11}, "Hartree–Fock_orbitals_[binding_eV,kinetic_eV,electrons]": [[13.2, 72.0, 1, "moved to the ionisation energy"], [18.5, 92.4, 4], [18.9, 91.3, 2], [19.4, 86.0, 2], [20.2, 86.9, 2], [21.0, 73.4, 1], [23.0, 66.6, 1], [23.1, 77.3, 4], [26.1, 83.0, 1], [27.1, 82.1, 1], [45.2, 105.3, 4], [47.7, 92.5, 2], [313.2, 436.4, 2], [717.4, 1013.4, 6]], "BEB_cross_section_Å²": {"12 eV": 0.0319, "15 eV": 0.127, "20 eV": 0.329, "30 eV": 1.49, "50 eV": 3.07, "70 eV": 3.84, "100 eV": 4.27, "200 eV": 4.08, "500 eV": 2.78, "1000 eV": 1.8}, "its_peak": {"eV": 125, "Å²": 4.34}, "BEB_rate_coefficient_for_Maxwellian_electrons_m³_per_s": {"kT = 2 eV": {"value": 1.9e-17, "with_the_methods'_highest_and_lowest_ionisation_energies": [1.7e-17, 1.9e-17]}, "kT = 3 eV": {"value": 1.9e-16, "with_the_methods'_highest_and_lowest_ionisation_energies": [1.8e-16, 1.9e-16]}, "kT = 5 eV": {"value": 1.8e-15, "with_the_methods'_highest_and_lowest_ionisation_energies": [1.7e-15, 1.8e-15]}, "kT = 10 eV": {"value": 1.5e-14, "with_the_methods'_highest_and_lowest_ionisation_energies": [1.5e-14, 1.5e-14]}}, "on_G₀W₀'s_levels": {"G₀W₀_levels_[binding_eV,kinetic_eV,electrons,make-up]": [[11.3, 73.1, 1, "38% F 2p, 37% C 2p"], [16.2, 96.9, 2, "100% F 2p"], [16.8, 91.9, 4, "99% F 2p"], [17.7, 87.0, 4, "99% F 2p"], [19.2, 69.1, 1, "77% F 2p, 20% C 2p"], [20.3, 64.6, 1, "66% F 2p, 29% C 2p"], [21.2, 79.4, 4, "77% F 2p"], [23.8, 86.8, 1, "64% F 2p, 20% F 2s"], [24.4, 86.8, 1, "60% F 2p, 21% F 2s"], [39.4, 105.9, 4, "81% F 2s"], [40.2, 91.3, 2, "70% F 2s, 21% C 2s", "DFT's"], [286.5, 435.9, 2, "100% C 1s", "DFT's"], [675.6, 1012.8, 6, "100% F 1s", "DFT's"]], "BEB_cross_section_Å²": {"12 eV": 0.0208, "15 eV": 0.11, "20 eV": 0.533, "30 eV": 2.0, "50 eV": 3.78, "70 eV": 4.59, "100 eV": 5.01, "200 eV": 4.7, "500 eV": 3.16, "1000 eV": 2.03}, "its_peak": {"eV": 118, "Å²": 5.06}, "BEB_rate_coefficient_for_Maxwellian_electrons_m³_per_s": {"kT = 2 eV": 1.9e-17, "kT = 3 eV": 2.3e-16, "kT = 5 eV": 2.4e-15, "kT = 10 eV": 1.9e-14}, "agreement": "Its first level, at 11.26 eV, is 3% above ωB97M-V's vertical ionisation energy. Its peak is 16% above that on Hartree–Fock's levels, and its rate at kT = 3 eV is 19% above theirs."}, "in_ωB97M-V": {"dipole_moment_D": 0.27, "mean_polarisability_Å³": 2.71}, "atoms_in_ωB97X-D3(BJ)_Å": "C 0.000 0.000 0.000; F -0.902 0.558 0.786; F -0.101 0.445 -1.239; F 1.220 0.172 0.473", "run_times": ["ωB97X-D3(BJ) relaxations of a neutral species, with its vibrations, and its single points in four functionals and with spin–orbit coupling, and its ions at that structure, its Hartree–Fock orbitals and its dipole in small fields, in PySCF (4 atoms): 141 s on 4 vCPUs (AMD EPYC).", "ωB97X-D3(BJ) single points of a neutral and its cation, with the neutral's Hartree–Fock orbitals and G0W0 levels, in PySCF (4 atoms): 18 s on 4 vCPUs (AMD EPYC)."]}